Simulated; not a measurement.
{"series": "Guests making the same hops into vacancies of amorphous Ti₃₅Al₁₅N₅₀, in which only the guest changes", "guest": "Ag", "host": "amorphous Ti₃₅Al₁₅N₅₀", "what": "One Ag atom on a site of Ti, hopping into a vacancy of that site's element beside it. A real glass needn't diffuse by vacancies, which can close up, above all when it's warm.", "method": "Plane-wave PAW DFT in our DFT code, in neutral cells at the host's own lattice, with a Gaussian smearing of 0.1 eV and no vibrational terms. r²SCAN relaxed the atoms to about 0.025 eV/Å, and ran climbing-image elastic bands to 0.06, at the one k-point (¼, ¼, ¼) and without the program's default test that a top has only one unstable direction. Its energies are single points with a search for lower electronic states, on a shifted 2×2×2 mesh, with a smooth cutoff centred on 510 eV, and are extrapolated to no smearing. PBEsol and RPBE have the same structures, scaled to the host's volume in that functional, with no relaxation or search of their own, so a very low barrier can come out negative. They start from r²SCAN's state, or for a foreign guest from V to Ni afresh, with a moment on it.", "search": "The learned potential PET-MAD-S 1.6 tried 24 random vacancies, each with up to three of its nearest like atoms. 23 stayed open at both ends of a hop with a barrier, and each took its easiest such hop. r²SCAN ran 12 of them for the host's own atom, and these are among those that it confirmed. So they aren't a fair sample of all its sites, and probably favour that atom over a guest. A guest starts from that atom's band. The potential also relaxed three bowed paths for it, and r²SCAN ran the lowest that went another way, if that was about as low. Other neighbours' hops, and the vacancy's way back round the guest, weren't tried.", "definitions": "The substitution energy is that of exchanging a host atom for the guest, with both elements as reservoirs. It and the binding count from any lower state to which the host relaxed once its atom was put back (host_settled_by_eV). A vacancy's formation energy is against its own element too. The binding is positive where the guest makes the vacancy cheaper to form. The barrier is the path's top over its start. The activation over the host's own atom is the guest's barrier, less that atom's on the same hop and less the binding. An element's reference is its crystal, relaxed in each functional: face-centred cubic Ag; hexagonal close-packed Ti. A rate is (kT/h) exp(−barrier/kT), with that prefactor assumed, for a guest that is already at the start. It ignores the hop back, and so is no rate of diffusion. Neighbours lie within 0.45 Å of the sum of the two covalent radii. Charges and volumes are Bader's, and are null where the program warned of unstable basins at or beside the guest, and for Be, whose charges proved erratic. Moments are Hirshfeld's, and in a host that is otherwise no magnet a small one on the cell alone may be an artefact. atoms_near lists those within 3.6 Å of the guest, by their x, y and z from it in Å. band is at the one k-point, and gives each image's distance of the guest from its start in Å, and its energy in eV. Of the other bands, an unfinished one was usually stopped as too high, so its top is no saddle, and one to no well ends under 0.05 eV below its top. band's_warnings are the program's own codes. estimated_change_at_a_relaxed_volume_eV comes from the pressures and the bulk modulus, and isn't included in any value.", "lab_check": "This sort of host hasn't been checked. In metallic glasses, changes between guests in the main method's mean activation over the host's own atom missed those in measured activation energies of diffusion by 105% of their size.", "known_errors": "Sites differ, and one guest's barriers in one host scatter by a median 60% of their mean. A missed path leaves a barrier too high. Twice as many bowed paths from another seed moved 48 barriers by a mean of 0.000 eV (0.0% of their mean size). Going from the one k-point to the mesh moved 1309 barriers of voids and vacancies by a mean of 0.05 eV (5% of their mean size), and a 3×3×3 mesh then moved 16 voids' barriers by a mean of 0.02 eV (1% of their mean size). VASP's r²SCAN, on the same structures, differed from 23 barriers by a mean of 0.005 eV (0.5% of their mean size). The test of a top's order left 13 voids' barriers unchanged, 12 of them in metallic glasses. Three more, in trial cells of nitrides, gave no comparison, as the repeat found a lower start. No larger cell was tried.", "the_host": {"cells": "3 periodic cells with no surface, chosen from four or five for a low energy and no strong Bragg peak, though so small a cell can be partly ordered or demixed. Learned potentials quenched them from the melt (NEP89, under 1 GPa, at about 400 K/ps; PET-MAD-S 1.6 at about 200 K/ps), with springs to keep hot anions from pairing. The learned PET-MAD-S 1.6 annealed each briefly and kept whichever of 430 or more local disturbances, swaps of unlike atoms among them, lowered it, and r²SCAN relaxed it to about zero stress. Such a glass can still settle further, and a deposited film can be more porous, less pure or crystalline.", "atoms_in_a_cell": {"Al": 18, "N": 60, "Ti": 42}, "in_r²SCAN_without_spin": {"density_g_cm3": 4.16, "one_cell's_rough_bulk_modulus_GPa": 170, "states_at_the_Fermi_level_per_eV_and_atom": 0.29, "mean_Bader_charges_e": {"Al": 2.34, "N": -1.94, "Ti": 1.77}}}, "over_the_hops": {"on_Ti_sites": {"substitution_energy_eV": {"count": 4, "mean": {"r²SCAN": 3.59, "PBEsol": 3.79, "RPBE": 3.37}, "r²SCAN's_range": [2.8, 4.52], "r²SCAN's_standard_error": 0.36, "methods'_agreement_beyond_0.05_eV": {"on_each_member's_sign": {"agree": 4, "disagree": 0}, "on_each_pair's_order": {"agree": 6, "disagree": 0}}}, "binding_to_the_vacancy_eV": null, "barrier_eV": {"count": 1, "mean": {"r²SCAN": 0.86, "PBEsol": 0.84, "RPBE": 0.68}, "methods'_agreement_beyond_0.05_eV": {"on_each_member's_sign": {"agree": 1, "disagree": 0}}}, "activation_over_the_host's_own_atom_eV": null}}, "hops": [{"hop": 1, "cell": 1, "between_sites_of": "Ti", "no_barrier": "From both sites the guest relaxed to within 1 Å of one place, so it makes no hop between them.", "no_binding": "The guest's places with and without the vacancy are 2.0 Å apart, so the difference between two sites would count as binding.", "doubts": ["At the start, the guest lies over 1 Å from its place in the hop of the host's own atom."], "substitution_energy_eV": {"r²SCAN": 2.8, "PBEsol": 3.12, "RPBE": 2.68}, "barrier_of_the_host's_own_atom_eV": {"r²SCAN": 0.31, "PBEsol": 0.4, "RPBE": 0.37}, "vacancy's_formation_energy_with_no_guest_eV": {"r²SCAN": 3.22, "RPBE": 2.9}, "in_r²SCAN": {"with_no_vacancy": {"distance_from_the_site_Å": 0.8, "neighbours": {"Al": {"count": 1, "shortest_Å": 2.7, "mean_Å": 2.7}, "N": {"count": 3, "shortest_Å": 2.22, "mean_Å": 2.38}, "Ti": {"count": 7, "shortest_Å": 2.75, "mean_Å": 3.04}}, "charge_e": -0.03, "volume_Å³": 19.3, "moment_μB": 0.0}, "at_the_start": {"neighbours": {"Al": {"count": 1, "shortest_Å": 2.97, "mean_Å": 2.97}, "N": {"count": 2, "shortest_Å": 2.09, "mean_Å": 2.09}, "Ti": {"count": 5, "shortest_Å": 2.94, "mean_Å": 3.19}}, "charge_e": 0.45, "volume_Å³": 19.9, "moment_μB": 0.0, "atoms_near": "N 1.39 0.87 1.29; N -1.93 -0.15 -0.80; N 0.40 -2.45 -1.27; N 0.01 1.93 -2.17; Ti 0.13 2.26 1.88; Ti 0.84 -0.33 2.82; Al -1.22 0.43 -2.68; N 0.80 -2.15 1.94; N -0.86 0.77 2.92; Ti 0.08 -3.22 0.43; Ti -3.05 -1.50 0.10; N -0.63 3.34 0.22; Ti 1.94 1.64 -2.30; Al -3.27 1.22 -0.50; Al -1.35 -2.51 -2.11; Al 0.96 -1.74 -2.95"}}}, {"hop": 2, "cell": 1, "between_sites_of": "Ti", "no_binding": "Beside the vacancy the guest led to an arrangement that is lower for the host's own atom too, and that gain would count as binding.", "doubts": ["Some of these results are doubtful; see the notes after them."], "barrier_eV": {"r²SCAN": 0.86, "PBEsol": 0.84, "RPBE": 0.68}, "end_over_start_eV": {"r²SCAN": 0.67, "PBEsol": 0.59, "RPBE": 0.64}, "substitution_energy_eV": {"r²SCAN": 3.39, "PBEsol": 3.55, "RPBE": 3.24}, "barrier_of_the_host's_own_atom_eV": {"r²SCAN": 0.92, "PBEsol": 0.98, "RPBE": 0.81}, "log10_of_the_hop's_rate_per_s": {"100 °C": {"r²SCAN": 1.2, "PBEsol": 1.5, "RPBE": 3.8, "spread": 2.6}, "400 °C": {"r²SCAN": 6.7, "PBEsol": 6.8, "RPBE": 8.1, "spread": 1.4}}, "in_r²SCAN": {"with_no_vacancy": {"distance_from_the_site_Å": 0.3, "neighbours": {"Al": {"count": 1, "shortest_Å": 2.42, "mean_Å": 2.42}, "N": {"count": 3, "shortest_Å": 2.44, "mean_Å": 2.45}, "Ti": {"count": 4, "shortest_Å": 3.02, "mean_Å": 3.11}}, "charge_e": -0.16, "volume_Å³": 21.7, "moment_μB": 0.0, "cell's_moment_μB": 1.5}, "at_the_start": {"neighbours": {"Al": {"count": 2, "shortest_Å": 2.42, "mean_Å": 2.76}, "N": {"count": 3, "shortest_Å": 2.32, "mean_Å": 2.39}, "Ti": {"count": 4, "shortest_Å": 3.04, "mean_Å": 3.09}}, "charge_e": -0.24, "volume_Å³": 23.0, "moment_μB": 0.0, "cell's_moment_μB": 1.1, "atoms_near": "N 1.43 0.40 1.78; N -0.17 1.19 -2.03; Al -1.17 -2.08 -0.38; N -1.21 1.96 0.94; Ti -0.59 2.82 -0.97; Ti -0.87 1.05 2.72; Ti -0.41 -0.45 -2.99; Al 2.92 -0.44 0.91; Ti 1.46 -2.53 -1.39; N 2.75 -1.99 -0.09; Al -2.99 1.92 0.30; N -0.55 -0.73 3.48"}, "at_the_top": {"neighbours": {"Al": {"count": 2, "shortest_Å": 2.68, "mean_Å": 2.79}, "N": {"count": 4, "shortest_Å": 2.32, "mean_Å": 2.42}, "Ti": {"count": 4, "shortest_Å": 2.79, "mean_Å": 3.01}}, "charge_e": 0.34, "volume_Å³": 18.7, "moment_μB": 0.0, "atoms_near": "N -1.90 1.03 -0.84; N 0.88 1.99 -0.94; N -0.15 -1.54 -1.84; N 1.02 -2.07 1.15; Al 1.38 -0.61 2.22; Ti -0.23 -2.78 -0.10; Ti -2.03 -0.68 -1.81; Al 1.42 2.33 0.95; N -0.12 0.25 3.00; N 2.51 0.80 1.54; Ti -0.75 2.11 -2.09; Ti -2.16 2.61 0.25; Al -2.76 -1.86 1.19"}, "moving_most_across_the_top": "the guest", "at_the_end": {"neighbours": {"Al": {"count": 2, "shortest_Å": 2.83, "mean_Å": 2.94}, "N": {"count": 3, "shortest_Å": 2.15, "mean_Å": 2.3}, "Ti": {"count": 4, "shortest_Å": 3.0, "mean_Å": 3.11}}, "charge_e": 0.42, "volume_Å³": 18.3, "moment_μB": 0.0}, "jump_Å": 3.51, "neighbours_left_behind": 7, "other_atoms_that_moved_over_1_Å": [], "band": [[0.0, 0.0], [0.0, 0.01], [0.1, 0.0], [0.5, 0.05], [0.8, 0.19], [1.4, 0.59], [2.0, 0.82], [2.8, 0.76], [3.4, 0.63], [3.5, 0.6]], "moved_with_spin": false, "rise_in_the_cell's_pressure_from_start_to_top_GPa": 0.88, "estimated_change_at_a_relaxed_volume_eV": {"barrier": -0.02}}, "notes_on_the_results": {"doubts": ["At the start, a host atom lies over 1 Å from its place in the hop of the host's own atom."]}}, {"hop": 3, "cell": 2, "between_sites_of": "Ti", "no_barrier": "From both sites the guest relaxed to within 1 Å of one place, so it makes no hop between them.", "left_the_site": "With no vacancy beside it, the guest slid 1.2 Å off the site.", "no_binding": "The guest's places with and without the vacancy are 1.6 Å apart, so the difference between two sites might count as binding.", "doubts": ["At the start, the guest lies over 1 Å from its place in the hop of the host's own atom."], "substitution_energy_eV": {"r²SCAN": 3.64, "PBEsol": 3.89, "RPBE": 3.34}, "barrier_of_the_host's_own_atom_eV": {"r²SCAN": 0.62, "PBEsol": 0.72, "RPBE": 0.52}, "vacancy's_formation_energy_with_no_guest_eV": {"r²SCAN": 2.84, "PBEsol": 3.07, "RPBE": 2.36}, "in_r²SCAN": {"with_no_vacancy": {"distance_from_the_site_Å": 1.2, "neighbours": {"Al": {"count": 1, "shortest_Å": 2.62, "mean_Å": 2.62}, "N": {"count": 4, "shortest_Å": 2.05, "mean_Å": 2.33}, "Ti": {"count": 7, "shortest_Å": 2.66, "mean_Å": 3.06}}, "charge_e": 0.41, "volume_Å³": 16.0, "moment_μB": 0.0, "cell's_moment_μB": 0.2}, "at_the_start": {"neighbours": {"Al": {"count": 1, "shortest_Å": 2.68, "mean_Å": 2.68}, "N": {"count": 3, "shortest_Å": 2.18, "mean_Å": 2.22}, "Ti": {"count": 5, "shortest_Å": 2.82, "mean_Å": 3.1}}, "charge_e": 0.38, "volume_Å³": 19.6, "moment_μB": 0.0, "cell's_moment_μB": 0.9, "atoms_near": "N 1.93 0.97 0.29; N -1.42 -1.52 0.68; N -0.99 2.06 -0.12; Al 1.12 1.27 2.07; N -1.41 -0.04 -2.29; Ti -2.14 -1.49 -1.09; Ti -2.41 1.41 -1.26; Ti 3.00 -0.58 0.25; Ti -0.19 -3.05 0.33; N 2.85 -1.06 -1.58; N -0.54 1.75 2.90; Ti 2.75 1.28 -1.68; N 1.27 1.79 -2.70; N -0.91 -2.93 -1.66; N -3.49 0.00 -0.27"}}}, {"hop": 4, "cell": 3, "between_sites_of": "Ti", "no_barrier": "From both sites the guest relaxed to within 1 Å of one place, so it makes no hop between them.", "no_binding": "The guest's places with and without the vacancy are 1.3 Å apart, so the difference between two sites might count as binding.", "substitution_energy_eV": {"r²SCAN": 4.52, "PBEsol": 4.58, "RPBE": 4.22}, "barrier_of_the_host's_own_atom_eV": {"r²SCAN": 0.59, "PBEsol": 0.45, "RPBE": 0.56}, "vacancy's_formation_energy_with_no_guest_eV": {"r²SCAN": 2.75, "PBEsol": 3.31, "RPBE": 2.3}, "in_r²SCAN": {"with_no_vacancy": {"distance_from_the_site_Å": 0.2, "neighbours": {"Al": {"count": 4, "shortest_Å": 2.78, "mean_Å": 2.86}, "N": {"count": 5, "shortest_Å": 2.26, "mean_Å": 2.33}, "Ti": {"count": 4, "shortest_Å": 2.75, "mean_Å": 3.08}}, "charge_e": 0.47, "volume_Å³": 15.1, "moment_μB": 0.0, "cell's_moment_μB": 2.0}, "at_the_start": {"neighbours": {"Al": {"count": 2, "shortest_Å": 2.99, "mean_Å": 3.04}, "N": {"count": 4, "shortest_Å": 2.18, "mean_Å": 2.31}, "Ti": {"count": 5, "shortest_Å": 3.03, "mean_Å": 3.2}}, "charge_e": 0.53, "volume_Å³": 18.2, "moment_μB": 0.0, "cell's_moment_μB": 0.9, "atoms_near": "N -1.11 -1.63 -0.94; N 1.98 1.17 -0.08; N 0.66 0.34 2.20; N -0.64 2.20 -0.86; Al 1.72 1.75 1.70; Ti -0.26 -0.99 -2.85; N 1.50 -1.84 -1.98; Al -2.73 -0.81 -1.21; Ti 1.28 2.79 -0.76; Ti 0.27 -2.95 -1.14; N 0.21 -3.07 0.81; Al -0.88 -0.27 3.07; Ti -1.71 -2.58 0.93; N -3.30 0.35 0.17; Ti 1.69 -1.14 2.72; N -1.76 2.09 2.04; Al -1.72 3.01 0.40"}}}], "run_times": ["r²SCAN relaxations and elastic bands in our DFT code, for a hop into a vacancy, 4 runs (119 atoms): 36 to 44 s each on one H200.", "searches for lower electronic states, and single points in r²SCAN, PBEsol and RPBE, in our DFT code, 6 runs (119 to 120 atoms): 34 to 154 s each on one H200.", "a search for paths on the learned potential PET-MAD-S 1.6, 4 runs (119 atoms): 42 to 510 s each on 4 vCPUs (AMD EPYC, Intel Xeon).", "r²SCAN relaxations and elastic bands in our DFT code, for a hop into a vacancy, 4 runs (119 atoms): 206 to 607 s each on 16 vCPUs (AMD EPYC 9755, Intel Xeon 6975P-C).", "searches for lower electronic states, and single points in r²SCAN, PBEsol and RPBE, in our DFT code, 5 runs (119 to 120 atoms): 34 to 179 s each on one H100.", "r²SCAN relaxations in our DFT code, of a guest on the host's site, 4 runs (120 atoms): 104 to 197 s each on 8 vCPUs (AMD EPYC).", "searches for lower electronic states, and single points in r²SCAN, PBEsol and RPBE, in our DFT code, 4 runs (120 atoms): 1,253 to 4,070 s each on 16 vCPUs (Intel Xeon 6975P-C, Intel Xeon Platinum 8375C, Intel Xeon Platinum 8488C).", "r²SCAN relaxation of an element's crystal in our DFT code, 2 runs (1 to 2 atoms): 8 to 12 s each on 8 vCPUs (AMD EPYC).", "PBEsol relaxation of an element's crystal in our DFT code, 2 runs (1 to 2 atoms): 6 to 8 s each on 8 vCPUs (AMD EPYC).", "RPBE relaxation of an element's crystal in our DFT code, 2 runs (1 to 2 atoms): 7 to 8 s each on 8 vCPUs (AMD EPYC)."]}